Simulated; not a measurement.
{"formula": "Na2AgUSe4", "space_group": "P2/m", "property": "altermagnetism and spin splitting", "method": {"name": "r²SCAN+rVV10", "program": "dft", "known_error": "Its classing of a given order agreed with a second analysis for all 137 antiferromagnets in our tests, so it is as sure as the calculated order and structure."}, "notes": ["These values belong to the calculated collinear order, which may well not be the real one, and another order would have others.", "The values leave out spin–orbit coupling.", "The remaining notes are on the crystal's structure and ground state.", "A partly filled 5f shell has several states in r²SCAN, and a calculation can end in one that is up to 0.1 eV per atom above the lowest, with another gap and another ranking of the magnetic orders.", "The moments on uranium are the spins alone, without the orbital moment, which opposes the spin and is usually as large or larger. The real moments on uranium, and their order, may be quite different, or they may vanish.", "r²SCAN puts the filled 5f levels of uranium too high and the empty ones too low, which can close a gap.", "r²SCAN+rVV10 can give a metal moments that are too large, or that the real one lacks, and can choose the wrong order."], "caution": "The crystal's structure or ground state is in some doubt; see the notes after the results.", "structure": {"cell": {"a": 6.658, "b": 4.176, "c": 7.309, "beta": 108.07}, "sites": [["Na", "1a", 0, 0, 0], ["Na", "1e", 0.5, 0.5, 0], ["Ag", "1f", 0, 0.5, 0.5], ["U", "1g", 0.5, 0, 0.5], ["Se", "2m", 0.2574, 0, 0.7356], ["Se", "2n", 0.2574, 0.5, 0.2722]], "relaxed_in": "r²SCAN+rVV10", "starting_structure": "a calculated one from the Alexandria database"}, "values": {"is_altermagnet": false, "largest_spin_moment_within_a_sphere_μB": 1.6}, "ground_state": {"method": "r²SCAN+rVV10", "program": "dft", "energy_above_hull_meV_per_atom": 39, "magnetic_order": "antiferromagnetic", "kind_of_order_is_decided_in_this_method": false}, "notes_on_the_results": {"notes": ["In the calculated order, spins are parallel out to 6.66 Å, and opposed in all of the U–U pairs at 7.31 Å and in none at 7.86 Å. The real crystal's pattern can be another.", "It isn't an altermagnet, since a translation takes one spin's atoms to the other's, which makes the two spins' bands the same at every k-point. None of the orders that were searched is one.", "The remaining notes are on the crystal's structure and ground state.", "The magnetic order is undecided, since the lowest states are too close to rank with confidence."]}}